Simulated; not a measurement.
{"formula": "Ti2BN", "space_group": "Cmcm", "property": "surface energy and work function", "of": {"face": "(1 1 0)", "termination": "Ti, with N at 0.36 Å, Ti at 0.73 Å and B at 1.23 Å beneath it as cut"}, "method": {"name": "r²SCAN on a slab", "program": "dft", "known_error": "In our r²SCAN tests, work functions were 0.2 eV too low on average and up to 0.7 (37 faces of 16 crystals), and five elements' mean surface energies within 21% of measurement; compounds' are untested."}, "notes": ["The surface stress is rough: in our test on one face of a metal, it went from 0.8 to 1.9 N/m with the mesh and the thickness.", "The cut breaks 45.9 Ti–Ti (2.89 to 3.14 Å), 22.9 Ti–B (2.30 to 2.32 Å) and 15.3 Ti–N (2.17 Å) bonds per nm², for the two new faces together.", "The slab is bare and stoichiometric. A learned potential (PET-OMat) chose its cut and starting positions, from which r²SCAN relaxed it. A reconstruction may have been missed, and no other thickness was tried."], "structure": {"cell": {"a": 3.137, "b": 17.101, "c": 3.01}, "sites": [["Ti", "4c", 0, 0.072, 0.25], ["Ti", "4c", 0, 0.3078, 0.25], ["B", "4c", 0, 0.4721, 0.25], ["N", "4c", 0, 0.1891, 0.25]], "relaxed_in": "r²SCAN", "starting_structure": "a calculated one from the Alexandria database", "slab": {"atoms": 32, "thickness_A": 12.3, "surface_cell": {"a": 3.01, "b": 8.69, "gamma": 90.0}}}, "values": {"surface_energy_J_per_m2": 3.32, "work_function_eV": 3.1, "tensile_surface_stress_averaged_over_directions_N_per_m": -0.2, "outer_atoms_move_out_from_slab_middle_A": {"Ti": -0.05}}, "ground_state": {"method": "r²SCAN", "program": "dft", "energy_above_hull_meV_per_atom": 19, "magnetic_order": "none"}, "run_times": {"this_property": ["The learned potential PET-OMat, first guess at the structure, which DFT may not use (8 atoms): 10 s on 4 vCPUs (AMD EPYC).", "The learned potential PET-OMat, screening and relaxations of candidate slabs, 3 runs (at most 112 atoms): from 32 s (1 face) to 4.0 min (15 faces) on 16 vCPUs (AMD EPYC), summing to 5.3 min.", "r²SCAN relaxation in a fixed cell (16 atoms, 144 k-points, cell with vacuum, 6 steps): 38 s on 4 vCPUs (Intel Xeon 6975P-C).", "r²SCAN single point, 2 runs: 30 s (16 atoms, 324 k-points, cell with vacuum) and 42 s (8 atoms, 2,592 k-points) on 4 vCPUs.", "r²SCAN relaxation in a fixed cell, 2 runs (32 atoms, 60 k-points, cell with vacuum): 34 s (5 steps) and 39 s (6 steps) on 16 vCPUs (AMD EPYC).", "r²SCAN single point, 4 runs: from 13 s (8 atoms, 2,772 k-points) to 41 s (32 atoms, 126 k-points, cell with vacuum) on 16 vCPUs (AMD EPYC), summing to 96 s.", "Together these used 2.3 vCPU-hours.", "These runs were for 3 cuts of its faces together."]}}